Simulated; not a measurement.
{"material": "ErAu₂ on InGaP₂(001)", "family": "metallic compounds on III–V and II–VI semiconductors", "design": {"semiconductor": "InGaP2", "face": "(001)", "contact": "ErAu2"}, "name": "ErAu₂ on InGaP₂(001)", "semiconductor": "InGaP2", "semiconductor_face": "(001)", "contact": "ErAu2", "contact_structure": "relaxed from COD 1510393", "contact_space_group": "I4/mmm", "spin": "none, so any magnetic order is left out", "terminating_element": null, "segregated_element": null, "method": "Periodic cells of alternating semiconductor and contact, each with two interfaces and its own orientation of the contact, which takes the strain. The learned potential PET-MAD chose each cell's endings and arrangement. Our DFT code then relaxed all but the semiconductor's middle in r²SCAN (PAW, 480 eV). A barrier joins r²SCAN's Fermi level to the bulk's HSE06 band edges through the electrostatic potential in that middle, with spin–orbit coupling in the valence edge. It and the interface energy are means of the cell's two interfaces. The interface energy is against the bulk semiconductor and the strained contact, whose strain energy is the learned potential's, at the chemical potentials given, which are in the middle of any range that is left free, and against the pure element for any added atoms. That with no reservoir has each cell at the potentials that favour it least, of those that the two crystals allow with the difference between the two mixed elements held as given. A relaxation has settled once its forces are under 0.12 eV/Å and the next step promises under 0.03 eV, or once they are under 0.35 eV/Å and two steps have gained under 0.03 eV.", "check_against_measurements": {"summary": "This method failed its comparison with measurements on such contacts. Against 47 published barriers of cleanly laid contacts on III–V crystals, nearly all pure metals and two on an antimony-covered face, it was 0.30 eV off (root mean square), and 0.19 eV too low on average. The difference between two contacts on one crystal was 0.22 eV off, which is worse than the 0.17 eV of predicting none, though the difference between two semiconductors under one metal did beat that. These compounds, the ordered alloys and interface energies are unchecked. So these values are this method's, and aren't known to be a real contact's.", "properties": {}}, "known_limit": "Where our DFT code holds a lanthanide's 4f shell in the core, it uses pslibrary's PAW files with an added f projector. That projector was set by agreement with VASP, so a repeat in VASP isn't wholly independent.", "notes": ["the 4f electrons of Er are held in the core, as for a trivalent atom", "every interface is clean and at 0 K; the search lets the outer 3 to 4 Å of each crystal mix, which for a reactive metal can take up most or all of the contact, as that may be only 11 Å thick", "the search is short and can miss the lowest arrangement, and the barriers have no image lowering or band bending", "the k-mesh is shifted to leave out the zone's centre, so states at a band's very edge aren't sampled; a negative barrier means that the Fermi level lies in the band, and its size is rough", "VASP supplied the band edges' small steps from the k-mesh to the true extrema, and the spin–orbit shift", "the learned potential was given Y in place of Er", "the two mixed elements' chemical potentials differ as the energies of formation of InP and GaP do, or as nearly as the contact allows", "InGaP₂ is an ordered crystal, which stands for the alloy with equal parts"], "caution": "Some of these results are doubtful; see the notes after them.", "electron_barrier_eV": 0.4, "hole_barrier_eV": 1.33, "hse06_band_gap_eV": 1.73, "interface_energy_J_per_m2": -0.07, "interface_energy_with_no_reservoir_J_per_m2": 1.56, "values_are": "means over the cells", "cells_without_a_result": 0, "barrier_standard_error_eV": 0.14, "barrier_standard_error_is": "from the 0.14 eV by which such a contact's cells usually scatter", "chemical_potentials_against_the_elements_eV": {"In": -0.35, "Ga": -0.64, "P": -0.35, "Er": -1.45, "Au": -0.73}, "cells": [{"contact_face": "(001)", "contact_strains_percent": [-2.8, -2.8], "area_angstrom2": 64.1, "formula": "Au30Er23Ga16In16P36", "electron_barrier_eV": 0.4, "hole_barrier_eV": 1.33, "interface_energy_J_per_m2": -0.07, "rough_electron_barriers_at_the_semiconductors_upper_and_lower_faces_from_the_field_in_its_middle_eV": [0.31, 0.5], "k_mesh": [4, 4, 1], "largest_force_eV_per_angstrom": 0.041, "relaxation_settled": true, "thickest_mixed_layer_angstrom": 2.5, "contact_atoms": 53, "contact_atoms_over_3.6_angstrom_from_the_semiconductors": 33, "structure_from_the_learned_potential": {"lattice_angstrom": [[8.004, 0.0, 0.0], [0.0, 8.004, 0.0], [-0.791, -1.336, 41.893]], "species": ["Au", "Au", "Au", "Au", "Au", "Au", "Au", "Au", "Au", "Au", "Er", "Er", "Er", "Er", "Er", "P", "P", "P", "P", "Er", "Er", "In", "In", "In", "In", "P", "P", "P", "P", "Ga", "Ga", "Ga", "Ga", "P", "P", "P", "P", "In", "In", "In", "In", "P", "P", "P", "P", "Ga", "Ga", "Ga", "Ga", "P", "P", "P", "P", "In", "In", "In", "In", "P", "P", "P", "P", "Ga", "Ga", "Ga", "Ga", "P", "P", "P", "P", "In", "In", "In", "In", "P", "P", "P", "P", "Ga", "Ga", "Ga", "Ga", "Er", "P", "P", "P", "P", "Er", "Er", "Er", "Er", "Er", "Au", "Au", "Au", "Au", "Au", "Au", "Au", "Au", "Au", "Au", "Er", "Er", "Er", "Er", "Er", "Au", "Au", "Au", "Au", "Au", "Au", "Au", "Au", "Au", "Au", "Er", "Er", "Er", "Er", "Er"], "cartesian_positions_angstrom": [[4.952, 4.217, -17.086], [3.319, 7.374, -17.038], [6.545, 1.064, -17.039], [1.702, 2.666, -17.007], [0.075, 5.847, -17.009], [1.031, 0.23, -15.564], [4.02, 1.742, -15.567], [5.648, 6.702, -15.469], [2.492, 5.06, -15.462], [7.43, 3.421, -15.396], [4.953, 4.189, -14.107], [6.528, 1.057, -13.971], [0.032, 5.856, -13.86], [1.785, 2.702, -13.629], [3.334, 7.306, -13.537], [0.837, 0.294, -12.927], [4.261, 1.871, -12.699], [2.041, 5.134, -12.029], [5.962, 5.481, -11.917], [4.041, 3.916, -10.575], [7.957, 4.078, -10.436], [1.918, 1.567, -10.166], [6.039, 1.603, -10.017], [2.014, 6.771, -9.894], [5.983, 6.873, -9.767], [0.016, 5.99, -8.368], [3.956, 1.996, -8.412], [3.986, 5.958, -8.383], [0.02, 2.023, -8.333], [0.009, 0.05, -7.003], [0.023, 3.971, -6.979], [3.988, 8.02, -7.05], [4.012, 3.947, -7.026], [5.993, -0.004, -5.741], [6.007, 4.005, -5.722], [2.009, 8.001, -5.723], [2.024, 4.008, -5.712], [6.003, 6.003, -4.164], [6.003, 2.001, -4.164], [2.001, 6.003, -4.164], [2.001, 2.001, -4.164], [8.004, 6.003, -2.616], [0.0, 2.001, -2.616], [4.002, 6.003, -2.616], [4.002, 2.001, -2.616], [0.0, 0.0, -1.308], [0.0, 4.002, -1.308], [4.002, 8.004, -1.308], [4.002, 4.002, -1.308], [6.003, 0.0, 0.0], [6.003, 4.002, 0.0], [2.001, 8.004, 0.0], [2.001, 4.002, 0.0], [6.003, 6.003, 1.549], [6.003, 2.001, 1.549], [2.001, 6.003, 1.549], [2.001, 2.001, 1.549], [8.004, 6.003, 3.098], [0.0, 2.001, 3.098], [4.002, 6.003, 3.098], [4.002, 2.001, 3.098], [0.0, 0.0, 4.406], [0.0, 4.002, 4.406], [4.002, 8.004, 4.406], [4.002, 4.002, 4.406], [6.013, 0.042, 5.746], [6.028, 3.972, 5.751], [1.987, 8.011, 5.687], [1.988, 3.969, 5.701], [1.914, 5.998, 7.172], [6.042, 6.023, 7.233], [1.974, 1.975, 7.252], [6.058, 2.002, 7.38], [3.923, 5.891, 8.752], [3.969, 1.907, 8.813], [0.073, 2.062, 8.974], [0.056, 6.181, 8.975], [3.203, 3.815, 10.024], [0.746, 4.097, 10.099], [3.573, 7.923, 10.127], [1.068, 0.251, 10.272], [5.851, 5.471, 10.645], [5.119, 7.672, 12.052], [4.219, 3.627, 12.129], [7.749, 4.535, 12.308], [0.928, 1.082, 12.601], [6.4, 2.142, 13.285], [1.867, 3.613, 13.729], [0.058, 6.849, 13.854], [3.279, 0.482, 13.935], [4.947, 5.434, 14.049], [2.453, 6.069, 15.351], [4.254, 2.855, 15.427], [5.806, 7.892, 15.434], [7.341, 4.364, 15.444], [0.799, 1.364, 15.494], [1.793, 3.703, 16.945], [0.122, 6.879, 16.973], [3.308, 0.452, 16.99], [4.905, 5.327, 17.039], [6.509, 2.121, 17.062], [7.355, 4.507, 18.551], [2.516, 6.084, 18.605], [0.925, 1.287, 18.544], [5.715, 7.709, 18.595], [4.119, 2.894, 18.591], [4.945, 5.29, 20.162], [0.112, 6.913, 20.155], [6.543, 2.116, 20.172], [3.318, 0.488, 20.163], [1.717, 3.677, 20.161], [7.344, 4.522, 21.689], [2.52, 6.082, 21.688], [0.94, 1.284, 21.689], [5.722, 7.709, 21.701], [4.116, 2.882, 21.697], [1.713, 3.686, 23.284], [4.929, 5.295, 23.257], [3.32, 0.469, 23.3], [0.128, 6.908, 23.292], [6.547, 2.11, 23.25]]}, "structure_relaxed_in_r2scan": {"lattice_angstrom": [[8.004, 0.0, 0.0], [0.0, 8.004, 0.0], [-0.691, -1.4, 41.565]], "species": ["Au", "Au", "Au", "Au", "Au", "Au", "Au", "Au", "Au", "Au", "Er", "Er", "Er", "Er", "Er", "P", "P", "P", "P", "Er", "Er", "In", "In", "In", "In", "P", "P", "P", "P", "Ga", "Ga", "Ga", "Ga", "P", "P", "P", "P", "In", "In", "In", "In", "P", "P", "P", "P", "Ga", "Ga", "Ga", "Ga", "P", "P", "P", "P", "In", "In", "In", "In", "P", "P", "P", "P", "Ga", "Ga", "Ga", "Ga", "P", "P", "P", "P", "In", "In", "In", "In", "P", "P", "P", "P", "Ga", "Ga", "Ga", "Ga", "Er", "P", "P", "P", "P", "Er", "Er", "Er", "Er", "Er", "Au", "Au", "Au", "Au", "Au", "Au", "Au", "Au", "Au", "Au", "Er", "Er", "Er", "Er", "Er", "Au", "Au", "Au", "Au", "Au", "Au", "Au", "Au", "Au", "Au", "Er", "Er", "Er", "Er", "Er"], "cartesian_positions_angstrom": [[4.847, 4.296, -16.962], [3.214, 7.47, -16.916], [6.427, 1.117, -16.93], [1.575, 2.72, -16.895], [-0.028, 5.899, -16.893], [0.858, 0.317, -15.484], [3.928, 1.852, -15.492], [5.56, 6.769, -15.309], [2.376, 5.107, -15.393], [7.286, 3.498, -15.283], [4.812, 4.302, -14.012], [6.397, 1.151, -13.921], [-0.058, 5.911, -13.794], [1.669, 2.764, -13.63], [3.144, 7.43, -13.679], [0.696, 0.376, -12.874], [4.106, 1.89, -12.708], [2.13, 5.164, -12.069], [6.124, 5.162, -11.786], [4.078, 3.876, -10.567], [8.106, 4.017, -10.376], [1.986, 1.504, -10.298], [6.118, 1.599, -10.033], [2.069, 6.729, -9.91], [6.026, 6.837, -9.885], [0.036, 5.981, -8.394], [4.004, 1.976, -8.43], [4.048, 5.934, -8.41], [0.116, 2.0, -8.334], [0.042, 0.02, -7.02], [0.043, 3.961, -7.002], [4.021, 7.999, -7.074], [4.036, 3.929, -7.053], [6.018, -0.008, -5.74], [6.027, 4.001, -5.723], [2.037, 7.993, -5.718], [2.043, 4.004, -5.716], [6.003, 6.003, -4.164], [6.003, 2.001, -4.164], [2.001, 6.003, -4.164], [2.001, 2.001, -4.164], [8.004, 6.003, -2.616], [0.0, 2.001, -2.616], [4.002, 6.003, -2.616], [4.002, 2.001, -2.616], [0.0, 0.0, -1.308], [0.0, 4.002, -1.308], [4.002, 8.004, -1.308], [4.002, 4.002, -1.308], [6.003, 0.0, 0.0], [6.003, 4.002, 0.0], [2.001, 8.004, 0.0], [2.001, 4.002, 0.0], [6.003, 6.003, 1.549], [6.003, 2.001, 1.549], [2.001, 6.003, 1.549], [2.001, 2.001, 1.549], [8.004, 6.003, 3.098], [0.0, 2.001, 3.098], [4.002, 6.003, 3.098], [4.002, 2.001, 3.098], [0.0, 0.0, 4.406], [0.0, 4.002, 4.406], [4.002, 8.004, 4.406], [4.002, 4.002, 4.406], [6.013, 0.033, 5.757], [6.028, 3.98, 5.759], [1.983, 8.007, 5.706], [1.986, 3.986, 5.717], [1.903, 6.003, 7.238], [6.047, 6.016, 7.289], [1.964, 1.984, 7.279], [6.056, 2.006, 7.402], [3.927, 5.885, 8.798], [3.965, 1.908, 8.821], [0.065, 2.062, 9.001], [0.038, 6.175, 9.044], [3.218, 3.811, 10.072], [0.741, 4.091, 10.171], [3.59, 7.925, 10.151], [1.075, 0.244, 10.31], [5.828, 5.497, 10.732], [5.131, 7.708, 12.042], [4.261, 3.613, 12.141], [7.71, 4.537, 12.408], [0.916, 1.091, 12.637], [6.384, 2.118, 13.31], [1.91, 3.629, 13.71], [0.093, 6.853, 13.906], [3.304, 0.463, 13.946], [4.961, 5.442, 14.082], [2.469, 6.06, 15.295], [4.244, 2.853, 15.385], [5.811, 7.884, 15.381], [7.353, 4.364, 15.44], [0.826, 1.374, 15.464], [1.794, 3.715, 16.902], [0.132, 6.888, 16.936], [3.311, 0.464, 16.95], [4.906, 5.317, 17.006], [6.508, 2.102, 16.997], [7.35, 4.509, 18.474], [2.523, 6.092, 18.518], [0.921, 1.289, 18.477], [5.709, 7.709, 18.519], [4.115, 2.892, 18.523], [4.935, 5.294, 20.043], [0.112, 6.902, 20.022], [6.532, 2.114, 20.056], [3.308, 0.492, 20.034], [1.713, 3.686, 20.035], [7.326, 4.512, 21.568], [2.526, 6.084, 21.57], [0.922, 1.292, 21.57], [5.713, 7.706, 21.576], [4.113, 2.895, 21.569], [1.706, 3.698, 23.114], [4.931, 5.301, 23.101], [3.308, 0.488, 23.112], [0.118, 6.9, 23.087], [6.53, 2.108, 23.085]]}}], "notes_on_the_results": {"notes": ["in cell 1 the two interfaces together are rich in the semiconductor's anions, as the search could choose among a face's endings and add atoms; a real contact with fewer to draw on could have another barrier", "in its cell the two crystals have mixed, so the interface isn't abrupt: the barrier there is that of the mixed layer found, and not of the contact's own crystal and face, and the interface energy includes the heat of that reaction, as far as this thin cell and short search let it go", "the search could add or remove atoms at the chemical potentials given, as if from a reservoir, and the interface energy includes what that gained; had the two crystals been their only source, with pure elements left over or the alloy's proportions shifted, the same cells would give 1.56 J/m², or less if those elements reacted in turn", "along (001) this ordered alloy is a stack of pure planes, and the search tried only three of each face's four endings, so which parent compound's layer meets the contact, and a surplus of up to a plane, may come from that limit or from only a slight preference"]}, "run_times": ["structure search with the learned potential PET-MAD (121 atoms): 406 s on 16 vCPUs (AMD EPYC).", "r²SCAN relaxation in our DFT code (121 atoms): 132 s on 16 vCPUs (AMD EPYC).", "r²SCAN single point in our DFT code (121 atoms): 1,355 s on 16 vCPUs (Intel Xeon)."]}